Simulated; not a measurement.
{"formula": "CaMgGe", "space_group": "Pnma", "property": "point defect", "of": {"defect": "Ca vacancy"}, "method": {"name": "HSE06 supercell at one k-point, with the atoms held where r²SCAN left them after a search in PBEsol, and corrected for its size", "program": "VASP 6.6.1, with our DFT code for the band gap and the permittivities, and pydefect 0.10.1 for the correction", "known_error": "This sort of defect wasn't checked systematically, but donors' levels deeper than 0.1 eV were 0.3 eV from measured ones on average, and anion vacancies' 0.5 eV."}, "notes": ["Charges from +2 to −2 were calculated, in a supercell of 48 atoms whose images lie 11.2 Å apart. There, at one mean-value k-point, away from Γ, VASP relaxed 21 defect structures with PBEsol, and then, with r²SCAN, the best at each charge that the defect held. A relaxation stops, often at its first step in the second functional, once it is predicted to gain under 4 meV more in the first or 8 meV in the second, and that gain is counted. One that runs out of steps may have up to 50 meV left. The size correction (after Kumagai and Oba) uses a static permittivity of 24 to 28 by axis, from our DFT code's perturbation theory with r²SCAN. That functional gives this crystal a direct gap of only 0.28 eV, so the permittivity is a rough one, from a coarse k-mesh that avoids the points of high symmetry.", "At a charge of 0 or above, the vacancy's holes can bond the anions around it in many ways. So further starting structures brought those anions together, or moved one towards the empty site. The most promising new structures, if any, were also relaxed in r²SCAN, and count where it finds them clearly lower. A still lower one isn't ruled out.", "A shallow level's depth isn't the hybrid's own, since the model takes its mass and permittivity from the study in r²SCAN."], "caution": "Some of these results are doubtful; see the notes after them.", "values": {"host_band_gap_eV": 0.29, "stable_charges": [0, -1, -2], "transition_levels": [{"charges": "0/-1", "above_valence_band_eV": 0.0, "below_conduction_band_eV": 0.29, "kind": "shallow acceptor"}, {"charges": "-1/-2", "above_valence_band_eV": 0.02, "below_conduction_band_eV": 0.27, "kind": "shallow acceptor"}]}, "structure": {"cell": {"a": 7.5, "b": 4.439, "c": 8.33}, "sites": [["Ca", "4c", 0.0197, 0.25, 0.1805], ["Mg", "4c", 0.1428, 0.25, 0.5634], ["Ge", "4c", 0.2691, 0.25, 0.8856]], "relaxed_in": "r²SCAN", "starting_structure": "a calculated one from the Materials Project"}, "ground_state": {"method": "r²SCAN", "program": "our DFT code", "energy_above_hull_meV_per_atom": 0, "magnetic_order": "none"}, "notes_on_the_results": {"notes": ["VASP then ran HSE06 on two of the defect's structures and on the perfect cell, with the atoms held. Those are the states that were stable in r²SCAN or might become so, and the hybrid hasn't tested any other charge. The valence-band top is the perfect cell's highest level, moved by r²SCAN's step from its k-point to the true top, and the gap of 0.3 eV is HSE06's by our DFT code.", "As the Fermi level rises through the gap, the defect's charge goes from 0 to −1, then −2. (0/−1) is shallow: no deeper state of its hole was found, and a hydrogen-like model with a calculated band mass of 0.3 free-electron masses binds it by under 0.01 eV. (−1/−2) is shallow: no deeper state of its hole was found, and a hydrogen-like model with a calculated band mass of 0.3 free-electron masses binds it by roughly 0.024 eV. No positive state was found to be stable in the gap.", "Counting from the valence-band top, the study from r²SCAN's energies, in the same gap, has (0/−1) shallow, under 0.01 eV from the valence-band top by a hydrogen-like model; (−1/−2) shallow, about 0.024 eV from the valence-band top by a hydrogen-like model.", "At a charge of −2, its 5 nearest Ge (at first 3.09 to 3.22 Å away) move about 0.1 Å outwards, its 6 nearest Mg (at first 3.31 to 3.50 Å away) move about 0.15 Å inwards, and its 2 nearest Ca (at first 3.75 Å away) move about 0.15 Å inwards.", "In HSE06 some of the charge is in a band at a charge of −1, so that state is left out.", "These further numbers aren't settled. A state at a charge of −1 isn't counted, since some of the charge is in a band. If it is counted, then by HSE06's own states, at −1 and −2, (−1/−2) lies 0.03 eV above the valence-band top. The energy of so spread a hole depends on the cell. At its one k-point, the perfect crystal's highest filled level lies 0.35 eV below the valence-band top, and the hole gains up to 0.12 eV by exchange with itself.", "The remaining notes are on the crystal's structure and ground state.", "Learned potentials relaxed some other structures of this formula and put them higher, and DFT didn't calculate them, so one may still be lower.", "In r²SCAN, a gap as narrow as this crystal's is often half the real one, or less."]}, "run_times": {"this_property": ["Our DFT code, r²SCAN single point (12 atoms, 45 k-points): 7 s on 4 vCPUs (AMD EPYC).", "Our DFT code, HSE06 single point with band energies, 2 runs (12 atoms, 54 k-points, bands at 4 k-points): 96 s to 2.0 min each on 16 vCPUs (AMD EPYC).", "Our DFT code, r²SCAN single point with band energies (12 atoms, 72 k-points, bands at 4 k-points): 12 s on 4 vCPUs (AMD EPYC).", "Our DFT code, r²SCAN DFPT permittivity and Born charges with their ground state (12 atoms, 45 k-points): 3.3 min on 16 vCPUs (AMD EPYC).", "Our DFT code, r²SCAN DFPT Γ-point phonons with their ground state (12 atoms, 45 k-points): 9.2 min on 16 vCPUs (AMD EPYC).", "pydefect, finite-size charge corrections, 16 runs: 1 to 3 s each on 4 vCPUs (AMD EPYC), summing to 35 s.", "Its runs, timed or not, include those on the perfect crystal, and the semilocal search for the defect's structures."]}}